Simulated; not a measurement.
{"formula": "CeMnAsO", "space_group": "P4/nmm", "property": "quasiparticle band gap", "method": {"name": "G₀W₀ from HSE06, without phonons or spin–orbit coupling", "program": "VASP 6.6.1", "known_error": "In our one test on a compound of trivalent cerium, Ce₂O₃, G₀W₀ lay 0.8 eV under the measured optical gap from r²SCAN, and 0.2 above it from HSE06."}, "notes": ["VASP gives the quasiparticle levels, in the ground state's magnetic order, and our own scripts extrapolate them in k-points and basis and interpolate them between k-points.", "The remaining notes are on the crystal's structure and ground state.", "r²SCAN leaves the 4f electron of trivalent Ce at the Fermi level, which can make an insulator a metal. A partly filled 4f shell has several states in r²SCAN, and a calculation can end in one that is up to 0.1 eV per atom above the lowest.", "Beside the open 4f shell of trivalent Ce, Eu or Yb, the gap in r²SCAN usually opens at the 4f levels, and was 4 to 8 times too narrow in our tests on five oxides.", "r²SCAN can choose the wrong magnetic order, or give one to a crystal that really has none."], "caution": "The crystal's structure or ground state is in some doubt; see the notes after the results.", "values": {"band_gap_eV": null, "numerical_error_eV": 0.39}, "structure": {"origin_choice": 2, "cell": {"a": 4.082, "c": 8.903}, "sites": [["Ce", "2c", 0.25, 0.25, 0.3672], ["Mn", "2a", 0.75, 0.25, 0], ["As", "2c", 0.25, 0.25, 0.8307], ["O", "2b", 0.75, 0.25, 0.5]], "relaxed_in": "r²SCAN", "starting_structure": "a calculated one from the Materials Project"}, "ground_state": {"method": "r²SCAN", "program": "our DFT code", "energy_above_hull_meV_per_atom": 0, "band_gap_eV": 0.19, "magnetic_order": "antiferromagnetic"}, "notes_on_the_results": {"notes": ["The gap is roughly 0.7 eV, but its numerical error is too large for it to be given as a value.", "By their charge within the atoms' spheres, the states at the top are 92% Ce f, and those at the bottom 38% Mn d. In these runs HSE06's own gap is 1.68 eV, and these two states lie 1.95 eV apart in it. The electrons' permittivity ε∞, in the RPA on HSE06's orbitals, is 7.8 on the finest mesh, and 8.5 on the one before. The quasiparticles' weights Z are 0.66 at the top and 0.76 at the bottom.", "Convergence: meshes of 8 and 12 k-points, with the screening and the empty bands cut off at 100 eV, put the two edge states 1.27 eV apart. Extrapolating the mesh changes that by +0.07 eV, and extrapolating the basis by −0.61 eV. These steps are numerical, and only their sum is G₀W₀'s gap. The basis's effect was found by G₀W₀ from r²SCAN+U on a coarse mesh, with cutoffs of up to 370 eV, and carried to these states by a fit on their orbitals. The gap's numerical error is about ±0.39 eV, mostly from the basis.", "Spin–orbit coupling on Ce could move the gap by tenths of an eV or more, either way. In our one test against measurement with Ce³⁺, G₀W₀ gave Ce₂O₃ a gap of 1.6 eV from r²SCAN and 2.6 from HSE06, where its optical gap is 2.4 (as listed by Petit et al., 2005, arXiv:cond-mat/0503667).", "The remaining notes are on the crystal's structure and ground state.", "In its magnetic order, a distortion shifts atoms by up to 0.02 Å, which is averaged out in the structure that is given."]}, "run_times": {"this_property": ["Our DFT code, r²SCAN single point with band energies (8 atoms, 252 k-points, bands at 4 k-points, spin-polarised): 5.2 min on 4 vCPUs (Intel Xeon).", "Our DFT code, HSE06 single point with band energies (8 atoms, 75 k-points, bands at 9 k-points, spin-polarised): 5.7 min on 16 vCPUs (AMD EPYC)."]}}